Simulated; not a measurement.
{"formula": "CuTh2(PO4)3", "space_group": "C2/c", "property": "surface energy and band edges", "of": {"face": "(2 0 -1)", "terminations": ["CuO (out of CuO2), with O at 0.46 Å, O at 0.90 Å, Th at 1.02 Å, O at 1.17 Å, P at 1.28 Å, 2 O at 1.43 Å, P at 1.66 Å, 2 O at 1.89 Å, P at 2.04 Å, O at 2.14 Å, Th at 2.29 Å, O at 2.42 Å, O at 2.86 Å, CuO2 at 3.34 Å and O at 3.83 Å beneath it as cut", "O (out of CuO2), with O at 0.44 Å beneath it as cut"]}, "method": {"name": "r²SCAN on a slab", "program": "dft"}, "notes": ["The cut shares one plane's atoms unevenly between the two sides, and a face that ends in a whole plane can have very different values.", "The cut breaks 8.1 Th–O (2.39 to 2.54 Å) and 1.3 Cu–O (1.83 Å) bonds per nm², for the two new faces together.", "The slab's two sides differ, so its energy and stress are their means, and any pair of numbers is in the order of the terminations.", "The slab is bare and stoichiometric. A learned potential (PET-OMat) chose its cut.", "The values leave out spin–orbit coupling.", "The remaining notes are on the crystal's structure and ground state.", "r²SCAN puts Cu's and Ag's filled d levels too high, so such a compound's gap is typically 0.8 to 1.5 eV too narrow, and can close."], "caution": "Some of these results are doubtful; see the notes after them.", "values": {"mean_surface_energy_J_per_m2": null, "ionisation_energy_eV": null, "electron_affinity_eV": null}, "structure": {"cell": {"a": 22.249, "b": 6.758, "c": 7.059, "beta": 109.77}, "sites": [["Cu", "4a", 0, 0, 0], ["Th", "8f", 0.1398, 0.3535, 0.1239], ["P", "4e", 0, 0.3571, 0.25], ["P", "8f", 0.1813, 0.182, 0.6685], ["O", "8f", 0.0351, 0.2219, 0.1424], ["O", "8f", 0.0523, 0.4837, 0.3923], ["O", "8f", 0.1451, 0.0128, 0.1123], ["O", "8f", 0.1522, 0.3144, 0.7971], ["O", "8f", 0.1718, 0.3123, 0.4807], ["O", "8f", 0.2484, 0.3544, 0.2168]], "relaxed_in": "r²SCAN", "starting_structure": "a measured one from the Crystallography Open Database", "slab": {"atoms": 108, "thickness_A": 20.2, "surface_cell": {"a": 6.76, "b": 11.48, "gamma": 72.9}}}, "ground_state": {"method": "r²SCAN", "program": "dft", "energy_above_hull_meV_per_atom": 0, "magnetic_order": "none"}, "notes_on_the_results": {"notes": ["As cut, the slab has an electric field inside, from a polar cut or from charge that passes between its sides, and it wasn't relaxed. Another termination of this face needn't have one. Such a field tilts a slab's levels, and makes its energy depend on its thickness. So its figures are unreliable, and none is given as a value."], "on_the_method": {"known_error": "None applies, since it gives no value."}}, "run_times": {"this_property": ["The learned potential PET-OMat, first guess at the structure, which DFT may not use (36 atoms): 15 s on 4 vCPUs (AMD EPYC).", "The learned potential PET-OMat, screening and relaxations of candidate slabs, 6 runs: from 2.5 min (at most 128 atoms, 1 face) to 20 min (at most 128 atoms, 13 faces) on 16 vCPUs, summing to 43 min.", "r²SCAN single point, 14 runs: from 16 s (36 atoms, 30 k-points) to 16 min (180 atoms, 30 k-points, cell with vacuum) on 16 vCPUs (Intel Xeon), summing to 60 min.", "r²SCAN single point, 6 runs (36 atoms): from 27 s (3×3×3 k-mesh) to 54 s (24 k-points) on 4 vCPUs (Intel Xeon), summing to 4.2 min.", "r²SCAN relaxation in a fixed cell, 2 runs (9 k-points, cell with vacuum): 46 s (36 atoms, 9 steps) and 2.4 min (72 atoms, 12 steps) on 16 vCPUs (Intel Xeon).", "r²SCAN single point with band energies (72 atoms, 9 k-points, bands at 16 k-points, cell with vacuum): 72 s on 16 vCPUs (Intel Xeon).", "r²SCAN single point with band energies (36 atoms, 15 k-points, bands at 1 k-point): 20 s on 4 vCPUs (Intel Xeon).", "HSE06 single point with band energies (36 atoms, 15 k-points, bands at 1 k-point): 32 s on 16 vCPUs (Intel Xeon).", "HSE06 single point (36 atoms, 4 k-points, cell with vacuum): 40 s on 16 vCPUs (Intel Xeon).", "Together these used 29 vCPU-hours.", "These runs were for 5 cuts of its faces together."]}}